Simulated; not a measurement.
{"material": "Fm-3m HoTe(100) on P4/mmm NbRu(101)", "family": "joints between two conductors", "design": {"substrate": "NbRu", "film": "HoTe", "fit": 1}, "method": "One abrupt interface between two stoichiometric slabs in vacuum, at 0 K, with the film strained to the substrate. Indices are on the axes of each space group's standard setting. Each crystal was relaxed beforehand in r²SCAN+rVV10 in VASP. The learned potential PET-MAD ranked its faces and endings, and with D3 chose the arrangement, and but for magnetic metals and some other magnets set the film's thinning and inner displacements and each slab's far face, which DFT holds as they are. r²SCAN+rVV10 in our DFT code (PAW, 480 eV, dipole correction) relaxed up to 6 Å on each side of the interface, and the same atoms of each slab alone, for up to three pairs of endings. The values are those of the pair with the highest work of separation less the cost of its two cuts, which is the potential's less what the bare slabs gain in DFT.", "check_against_measurements": {"summary": "The works were compared with published values for 30 pairs. The 6 pairs of solid elements, whose values rest on estimated surface energies, were 0.27 J/m² off (root mean square), but the 24 of a metal on a carbide, nitride or boride, mostly measured as liquid drops and then raised by 28% (the median by which the solid metals' calculated surface energies exceed their liquids' measured surface tensions), were 1.3 J/m² too high on average, and their differences hardly beat predicting none (1.15 against 1.26 J/m²). The work functions of 41 faces, nearly all of elements, were 0.31 eV off, and 0.11 eV too low on average. Works between other compounds, and the distance, are unchecked. About a fifth of the library was added after this comparison: most of its magnets, ordered alloys and semimetals, every crystal of over 24 atoms, and those with Pr, Nd or a noble gas.", "properties": {"work of separation": {"bar": "missed, with an error in a change of 1.18 J/m², against a bar of 0.45 and 1.44 for predicting no change", "least_change_taken_as_resolved": "1.45 J/m²"}, "contact potential": {"bar": "missed, with an error in a change of 0.41 eV, against a bar of 0.30 and 0.82 for predicting no change", "least_change_taken_as_resolved": "0.45 eV"}}}, "known_limit": "Where our DFT code holds a lanthanide's 4f shell in the core, it uses pslibrary's PAW files with an added f projector. That projector was set by agreement with VASP, so a repeat in VASP isn't wholly independent.", "warnings": ["The 4f electrons of Ho are held in the core, as for a trivalent atom, by pslibrary's PAW files with an added f projector that was set by agreement with VASP.", "Nothing tests how far the two crystals would react in time, or whether this interface could be grown. Other faces, endings or oxygen contents can give very different values."], "caution": "Some of these results are doubtful; see the notes after them.", "substrate": {"formula": "NbRu", "space_group": "P4/mmm", "lattice_lengths_A": [3.039, 3.039, 3.399], "face": "(101)", "cells_in_the_ending": 1, "outer_planes_before_relaxing": "NbRu, NbRu at 2.3 Å", "on_the_relaxed_bare_face": "each element's outermost atom lies at a depth of 0.0 Å for Nb and 0.2 Å for Ru", "bare_work_function_eV": 4.52}, "film": {"formula": "HoTe", "space_group": "Fm-3m", "lattice_lengths_A": [6.089, 6.089, 6.089], "face": "(100)", "cells_in_the_ending": 1, "outer_planes_before_relaxing": "HoTe, HoTe at 3.0 Å", "on_the_relaxed_bare_face": "each element's outermost atom lies at a depth of 0.0 Å for Te and 0.7 Å for Ho", "note": "The lattice lengths are the unstrained crystal's, and the bare levels the strained film's.", "bare_work_function_eV": 3.32}, "fit": "3 cells of HoTe(100) on 4 of NbRu(101), with [001] along [010], in 55.4 Å² and 72 atoms; the film is strained by −0.2% and −0.2% in the plane and +0.3% along its normal", "values": {"work_of_separation_J_per_m2": 2.11, "shortest_distance_across_A": 2.65, "contact_potential_eV": -1.2}, "standard_errors": {}, "definitions": {"work_of_separation_J_per_m2": "The energy to part the interface into two relaxed slabs, with the film still strained.", "shortest_distance_across_A": "The shortest distance between an atom of the substrate and one of the film.", "contact_potential_eV": "The film's work function less the substrate's, on the bare faces that join."}, "search": ["the learned potential PET-MAD, with D3's dispersion, relaxed 32 placings, and has a work of separation of 2.09 J/m² for this one", "NbRu ends, before relaxing and in one cell of its face, in NbRu, NbRu at 2.3 Å", "HoTe ends, before relaxing and in one cell of its face, in HoTe, HoTe at 3.0 Å", "the potential has no spin, and was given Y in place of Ho"], "other_endings": [], "bonding": "shortest distance across 2.65 Å (Te–Ru, the film's atom first); contacts within 1.17 times their covalent radii and 0.7 Å of both atoms' shortest: Te–Ru 3.6 per nm² at 2.65–2.77 Å, Ho–Ru 3.6 per nm² at 2.83–3.13 Å, Te–Nb 10.8 per nm² at 2.92–3.12 Å, Ho–Nb 10.8 per nm² at 3.17–3.44 Å", "structure": {"cell_A": [[-6.077, 0.0, 0.0], [-3.039, -9.118, 0.0], [0.0, 0.0, 38.4]], "symbols": "Nb Ru Nb Ru Nb Ru Nb Ru Nb Ru Nb Ru Nb Ru Nb Ru Nb Ru Nb Ru Nb Ru Nb Ru Nb Ru Nb Ru Nb Ru Nb Ru Nb Ru Nb Ru Nb Ru Nb Ru Nb Ru Nb Ru Nb Ru Nb Ru Ho Te Ho Te Ho Te Ho Te Ho Te Ho Te Ho Te Ho Te Ho Te Ho Te Ho Te Ho Te", "substrate_atoms": 48, "positions_from_the_learned_potential_A": [[-6.08, -1.45, 7.38], [-4.55, -3.73, 7.61], [-6.08, -3.74, 9.68], [-4.56, -1.45, 9.6], [-6.08, -1.52, 11.93], [-4.56, -3.8, 11.93], [-6.06, -4.37, 14.11], [-4.54, -2.09, 14.28], [-6.06, -2.14, 16.39], [-4.54, -4.4, 16.52], [-6.05, -4.35, 18.88], [-4.54, -2.03, 18.44], [-3.04, -1.45, 7.38], [-1.51, -3.73, 7.61], [-3.04, -3.74, 9.68], [-1.52, -1.45, 9.6], [-3.04, -1.52, 11.93], [-1.52, -3.8, 11.93], [-3.02, -4.38, 14.11], [-1.5, -2.09, 14.27], [-3.02, -2.14, 16.39], [-1.5, -4.43, 16.51], [-3.01, -4.35, 18.88], [-1.5, -2.13, 18.48], [-6.08, -6.01, 7.38], [-4.55, -8.29, 7.61], [-6.08, -8.3, 9.68], [-4.56, -6.01, 9.6], [-6.08, -6.08, 11.93], [-4.56, -8.36, 11.93], [-6.06, -8.89, 14.1], [-4.54, -6.65, 14.35], [-6.06, -6.65, 16.53], [-4.54, -8.95, 16.45], [-6.02, -9.01, 18.76], [-4.54, -6.71, 18.59], [-3.04, -6.01, 7.38], [-7.59, -8.29, 7.61], [-3.04, -8.3, 9.68], [-7.6, -6.01, 9.6], [-3.04, -6.08, 11.93], [-7.6, -8.36, 11.93], [-3.02, -8.89, 14.1], [-7.58, -6.66, 14.35], [-3.02, -6.65, 16.53], [-7.58, -8.93, 16.45], [-3.05, -9.01, 18.76], [-7.57, -6.7, 18.61], [-4.54, -8.48, 30.32], [-7.58, -8.48, 31.02], [-7.57, -8.49, 27.92], [-4.54, -8.49, 27.35], [-4.53, -8.47, 24.18], [-7.57, -8.5, 24.66], [-7.58, -8.54, 21.57], [-4.54, -8.37, 21.16], [-4.54, -2.4, 30.32], [-1.5, -2.4, 31.02], [-1.5, -2.41, 27.92], [-4.54, -2.41, 27.35], [-4.54, -2.4, 24.13], [-1.5, -2.42, 24.53], [-1.5, -2.3, 21.31], [-4.54, -2.52, 21.1], [-7.58, -5.44, 30.32], [-4.54, -5.44, 31.02], [-4.54, -5.45, 27.92], [-7.58, -5.45, 27.35], [-7.58, -5.48, 24.19], [-4.54, -5.43, 24.71], [-4.53, -5.44, 21.67], [-7.57, -5.44, 21.15]], "relaxed_positions_A": [[-6.08, -1.45, 7.38], [-4.55, -3.73, 7.61], [-6.08, -3.74, 9.68], [-4.56, -1.45, 9.6], [-6.08, -1.52, 11.93], [-4.56, -3.8, 11.93], [-6.07, -4.38, 14.08], [-4.55, -2.12, 14.33], [-6.06, -2.16, 16.41], [-4.55, -4.41, 16.49], [-6.04, -4.4, 18.83], [-4.55, -1.91, 18.56], [-3.04, -1.45, 7.38], [-1.51, -3.73, 7.61], [-3.04, -3.74, 9.68], [-1.52, -1.45, 9.6], [-3.04, -1.52, 11.93], [-1.52, -3.8, 11.93], [-3.03, -4.38, 14.08], [-1.51, -2.1, 14.31], [-3.03, -2.16, 16.42], [-1.51, -4.43, 16.49], [-3.04, -4.4, 18.84], [-1.51, -2.18, 18.5], [-6.08, -6.01, 7.38], [-4.55, -8.29, 7.61], [-6.08, -8.3, 9.68], [-4.56, -6.01, 9.6], [-6.08, -6.08, 11.93], [-4.56, -8.36, 11.93], [-6.07, -8.93, 14.07], [-4.55, -6.68, 14.33], [-6.07, -6.67, 16.43], [-4.55, -8.98, 16.44], [-6.01, -8.97, 18.7], [-4.55, -6.67, 18.51], [-3.04, -6.01, 7.38], [-7.59, -8.29, 7.61], [-3.04, -8.3, 9.68], [-7.6, -6.01, 9.6], [-3.04, -6.08, 11.93], [-7.6, -8.36, 11.93], [-3.03, -8.93, 14.07], [-7.59, -6.67, 14.32], [-3.03, -6.67, 16.44], [-7.59, -8.96, 16.45], [-3.09, -8.97, 18.7], [-7.59, -6.8, 18.57], [-4.55, -8.71, 30.19], [-7.58, -8.71, 30.9], [-7.58, -8.72, 27.79], [-4.54, -8.71, 27.23], [-4.54, -8.69, 24.17], [-7.58, -8.72, 24.53], [-7.58, -8.8, 21.44], [-4.55, -8.68, 21.21], [-4.55, -2.63, 30.19], [-1.51, -2.63, 30.9], [-1.5, -2.64, 27.79], [-4.54, -2.64, 27.23], [-4.54, -2.65, 24.06], [-1.5, -2.62, 24.48], [-1.49, -2.55, 21.3], [-4.53, -2.82, 21.06], [-7.58, -5.67, 30.19], [-4.55, -5.67, 30.9], [-4.54, -5.68, 27.79], [-7.58, -5.67, 27.23], [-7.58, -5.68, 24.11], [-4.54, -5.67, 24.57], [-4.54, -5.73, 21.5], [-7.58, -5.64, 21.09]], "largest_force_eV_per_A": 0.032}, "notes_on_the_results": {"warnings": ["In the joined cell, through much of the slab of HoTe, some distances between neighbours have changed by about 0.3 Å beyond any strain, so it may no longer have the structure that is named."]}, "run_times": ["structure search with the learned potential PET-MAD and D3 (72 atoms): 101 s on 16 vCPUs (AMD EPYC).", "r²SCAN+rVV10 relaxation of a slab in our DFT code, 3 runs (24 to 72 atoms): 71 to 265 s each on 16 vCPUs (AMD EPYC, Intel Xeon).", "r²SCAN+rVV10 single point of a slab in our DFT code, 3 runs (24 to 72 atoms): 59 to 188 s each on 16 vCPUs (AMD EPYC, Intel Xeon)."]}